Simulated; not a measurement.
{"formula": "BiInTe2", "space_group": "R3m", "property": "point defect", "of": {"defect": "Bi on In's site"}, "method": {"name": "HSE06 supercell at one k-point, with the atoms held where r²SCAN+rVV10 left them after a search in PBEsol, and corrected for its size", "program": "VASP 6.6.1, with our DFT code for the band gap and the permittivities, and pydefect 0.10.1 for the correction", "known_error": "This sort of defect wasn't checked systematically, but donors' levels deeper than 0.1 eV were 0.3 eV from measured ones on average, and anion vacancies' 0.5 eV; those tests had no host whose gap r²SCAN closes."}, "notes": ["Charges from +2 to 0 were calculated, in a supercell of 48 atoms whose images lie 12.3 Å apart. There, at one mean-value k-point, away from Γ, VASP relaxed eleven defect structures with PBEsol, and then, with r²SCAN+rVV10, the best at each charge that the defect held. A relaxation stops, often at its first step in the second functional, once it is predicted to gain under 4 meV more in the first or 8 meV in the second, and that gain is counted. One that runs out of steps may have up to 50 meV left. The size correction (after Kumagai and Oba) uses a static permittivity of 74 to 154 by axis, from our DFT code's perturbation theory with r²SCAN. That functional gives this crystal next to no gap, so the permittivity is a rough one, from a coarse k-mesh that avoids the points of high symmetry.", "Only the nearest neighbours are listed, so longer bonds may be left out."], "caution": "Some of these results are doubtful; see the notes after them.", "structure": {"cell": {"a": 4.412, "c": 24.324}, "sites": [["Bi", "3a", 0, 0, 0], ["In", "3a", 0, 0, 0.1724], ["Te", "3a", 0, 0, 0.4075], ["Te", "3a", 0, 0, 0.5879]], "relaxed_in": "r²SCAN+rVV10", "starting_structure": "a calculated one from the Alexandria database"}, "values": {"host_band_gap_eV": 0.15, "stable_charges": [0], "further_charges_may_be_stable": true, "transition_levels": []}, "ground_state": {"method": "r²SCAN+rVV10", "program": "our DFT code", "energy_above_hull_meV_per_atom": 90, "magnetic_order": "none"}, "notes_on_the_results": {"notes": ["The perfect crystal gains by a distortion that a defect or a carrier set off in another calculation, so it is probably unstable at 0 K, and these numbers are for the undistorted form.", "VASP then ran HSE06 on one of the defect's structures and on the perfect cell, with the atoms held. Those are the states that were stable in r²SCAN or might become so, and the hybrid hasn't tested any other charge. The valence-band top is the perfect cell's highest level, moved by r²SCAN's step from its k-point to the true top, and the gap of 0.1 eV is HSE06's by our DFT code. Spin–orbit coupling is left out, and may narrow that gap by up to about 1 eV.", "The defect is neutral at every Fermi level, with no level found in the gap. No positive state was found to be stable in the gap. No negative state was found to be stable in the gap.", "Counting from the valence-band top, the study from r²SCAN+rVV10's energies, in the same gap, has no level in the gap.", "At a charge of 0, it has 4 Te at 3.09 to 3.17 Å and 2 In at 3.47 to 3.52 Å, where In had 6 Te at 3.24 to 3.49 Å (of which 2 Te are now 4.08 to 4.18 Å away), and lies 0.9 Å off the site.", "No run was made at a negative charge, since the search stops where PBEsol shows no level of the defect's own for more electrons, so such a state isn't ruled out.", "In r²SCAN+rVV10 the crystal's bands meet or nearly do, so its step to the valence-band top is rough.", "The remaining notes are on the crystal's structure and ground state.", "Another structure of this formula, one built by analogy with a form of TlBiTe₂, in space group R-3m, lies 45 meV per atom below the crystal.", "The ground state's bands, in r²SCAN+rVV10, touch or overlap only slightly, and that functional can close a real gap."]}, "run_times": {"this_property": ["Our DFT code, r²SCAN single point, 2 runs (4 atoms): 5 s (75 k-points) and 28 s (1,728 k-points) on 4 vCPUs (AMD EPYC).", "Our DFT code, r²SCAN single point with band energies, 3 runs (4 atoms): from 10 s (392 k-points, bands at 11 k-points) to 20 s (392 k-points, bands at 181 k-points) on 4 vCPUs, summing to 42 s.", "Our DFT code, r²SCAN single point with band energies (4 atoms, 392 k-points, bands at 612 k-points): 17 s on 16 vCPUs (AMD EPYC).", "Our DFT code, HSE06 single point with band energies, 3 runs (4 atoms, 108 k-points): from 23 s (bands at 3 k-points) to 55 s (bands at 6 k-points) on 16 vCPUs (Intel Xeon), summing to 1.9 min.", "Our DFT code, r²SCAN DFPT permittivity and Born charges with their ground state (4 atoms, 64 k-points): 2.5 min on 4 vCPUs (Intel Xeon).", "Our DFT code, r²SCAN DFPT Γ-point phonons with their ground state (4 atoms, 64 k-points): 5.5 min on 4 vCPUs (Intel Xeon).", "pydefect, finite-size charge corrections, 7 runs: 3 to 4 s each on 4 vCPUs (Intel Xeon), summing to 22 s.", "Its runs, timed or not, include those on the perfect crystal, and the semilocal search for the defect's structures."]}}